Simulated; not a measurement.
{"formula": "SrPtSn2", "space_group": "Cmcm", "property": "Mössbauer parameters", "of": {"nucleus": "119Sn"}, "method": {"name": "r²SCAN", "program": "dft", "known_error": "In our tests its isomer shifts missed 27 measured ones by 0.12 mm/s on average, and its splittings were typically a quarter off, and too large for tin(II)."}, "notes": ["The parameters are for atoms at rest. Velocities are for the γ ray of 23.87 keV. The splitting has the sign of eQVzz, for the excited level's tabulated quadrupole moment Q of −132 mb (Stone, IAEA, INDC(NDS)-0833, 2021). A site's number counts its element's sites in the structure's order.", "The isomer shift is against CaSnO₃ or SnO₂, from the density at the nucleus by a straight line that is fitted to the measured shifts of 27 sites. How well it ranks similar crystals hasn't been tested.", "Spin–orbit coupling is left out, which can move the gradients at and beside Pt and Sn. In our tests it moved some heavy elements' by next to nothing, and Bi's in Bi₂Se₃ by over half."], "values": {"sites": {"Sn1": {"isomer_shift_mm_per_s": 1.99, "quadrupole_splitting_mm_per_s": -0.67, "Vzz_1e21_V_per_m2": 7.81, "asymmetry": 0.49, "Vzz_axis": "along c"}, "Sn2": {"isomer_shift_mm_per_s": 1.7, "quadrupole_splitting_mm_per_s": 0.85, "Vzz_1e21_V_per_m2": -10.1, "asymmetry": 0.24, "Vzz_axis": "along b"}}, "mean_isomer_shift_mm_per_s": 1.84}, "structure": {"cell": {"a": 4.701, "b": 19.365, "c": 4.62}, "sites": [["Sr", "4c", 0, 0.1105, 0.25], ["Pt", "4c", 0, 0.3208, 0.25], ["Sn", "4c", 0, 0.4567, 0.25], ["Sn", "4c", 0, 0.7502, 0.25]], "relaxed_in": "r²SCAN", "starting_structure": "a calculated one from the Open Quantum Materials Database"}, "ground_state": {"method": "r²SCAN", "program": "dft", "energy_above_hull_meV_per_atom": 0, "magnetic_order": "none"}, "notes_on_the_results": {"notes": ["By Löwdin's projections, Sn1's valence shell holds 1.36 s and 2.84 p electrons, of which the p orbital along the axis of Vzz holds 0.85 electrons, and the two across it 1.00 each on average; Sn2's valence shell holds 1.36 s and 2.71 p electrons, of which the p orbital along the axis of Vzz holds 1.03 electrons, and the two across it 0.84 each on average. These counts move charge from anions to cations, so they compare only between sites with like neighbours, and to about 0.03 electron. In our tests an imbalance of under 0.2 electron followed the gradient poorly. In a few test crystals an s electron was worth about +3.6 mm/s of shift, and a p electron −0.4."]}, "run_times": {"this_property": ["r²SCAN single point with electric field gradients, 2 runs (8 atoms): 15 s (896 k-points) and 21 s (1,872 k-points) on 16 vCPUs (AMD EPYC).", "r²SCAN single point (8 atoms, 448 k-points): 35 s on 4 vCPUs (AMD EPYC).", "Together these used 12 vCPU-minutes."]}}